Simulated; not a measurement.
{"material": "amorphous Al₅₂Hf₃₂Si₁₆ oxynitride with 10% N", "family": "amorphous high-κ oxides", "design": {"base": "Al", "second": "Hf", "second_percent": 32, "third": "Si", "third_percent": 16, "fourth": null, "fourth_percent": 0, "nitrogen": 10}, "nominal_atomic_percent": {"Al": 19.57, "Hf": 12.04, "N": 6.24, "O": 56.13, "Si": 6.02}, "method": "One cell of this glass, which learned potentials quenched from the melt and DFT then relaxed. One cell's values scatter about the glass's. Springs kept the hot anions from pairing. So fast a quench leaves more disorder than a real glass has, and the composition may really crystallise or unmix. VASP then calculated the cells in r²SCAN+rVV10 at one k-point, without spin. A cell counts as relaxed if no force is over 0.15 eV/Å. A learned potential proposes how the ions follow a strain or a field, and directions in which it slides are pinned. That can leave one cell's modulus a fifth too high. The moduli are Voigt's averages, an upper bound. Neighbours are counted within 1.32 times the cation's usual distance to its three nearest anions, and their means are over the cations. The mean bond length averages each kind of bond's median. The formation energy is from the elements' crystals and molecules, whose runs had their own cutoff and k-meshes, with no correction. The electrons' responses are plain r²SCAN's. The spectrum is of independent electrons on a finer mesh, with the empty bands raised by HSE06's shift. Tauc's line is fitted where α is 30,000 to 200,000 per cm, and no gap is given where it ends well below the cells' lowest transitions. The index is at 633 nm, from ε∞ in a finite field, with that spectrum's dispersion.", "check_against_measurements": {"summary": "Against measurements on dense films and bulk glasses of oxides and oxynitrides, this method's mean error, and its root-mean-square error in a change, were: density 1% low and 5% (45 cases); Young's modulus 18% low and 21% (29 cases); index 1% high and 3% (34 cases); dielectric constant κ 3% low and 37% (76 cases); Tauc gap 13% low and 23% (31 cases, and 1 with no value). Over amorphous materials of all sorts, they were 1% high and 2% for 50 bond lengths, and 1% high and 13% for 53 coordination numbers. No formation energy or thermal conductivity was compared.", "properties": {"density": {"bar": "met", "least_change_taken_as_resolved": "12%"}, "Young's modulus": {"bar": "missed, with an error in a change of 21% (23% among films), against a bar of 11% and 64% for predicting no change", "least_change_taken_as_resolved": "26%"}, "refractive index": {"bar": "missed, with an error in a change of 4.1% among films, against a bar of 3.5% and 19% for predicting no change", "least_change_taken_as_resolved": "7%"}, "dielectric constant κ": {"bar": "missed, with an error in a change of 37% (45% among films), against a bar of 15% and 90% for predicting no change", "least_change_taken_as_resolved": "57%"}, "Tauc gap": {"bar": "missed, with an error in a change of 23%, against a bar of 9% and 39% for predicting no change", "least_change_taken_as_resolved": "26%"}, "mean bond length": {"bar": "missed, with an error in a change of 2.7% among films, against a bar of 2% and 22% for predicting no change", "least_change_taken_as_resolved": "4%"}, "mean coordination number": {"bar": "missed, with an error in a change of 13% (15% among films), against a bar of 10% and 69% for predicting no change", "least_change_taken_as_resolved": "17%"}}}, "atoms_in_the_cell": {"Al": 19, "Hf": 12, "N": 7, "O": 54, "Si": 6}, "density_g_per_cm3": 5.616, "youngs_modulus_gpa": 150.035, "mean_coordination": 5.081, "mean_bond_length_angstrom": 1.931, "formation_energy_ev_per_atom": -3.065, "static_dielectric_constant": 12.71, "refractive_index": 1.892, "tauc_gap_ev": 4.946, "bulk_modulus_gpa": 110.621, "shear_modulus_gpa": 58.886, "electronic_dielectric_constant": 3.487, "hse06_gap_between_levels_at_gamma_ev": 4.416, "failures": [], "structure_from_the_learned_potential": {"cubic_cell_side_angstrom": 10.378, "positions_angstrom": {"Al": [[4.48, 3.179, 3.904], [2.533, 9.252, 5.591], [5.672, 5.227, 0.123], [6.167, 5.596, 5.382], [2.037, 7.93, 8.433], [7.26, 0.069, 8.384], [3.182, 5.253, 9.863], [2.168, 2.44, 9.225], [8.596, 5.874, 6.717], [4.802, 8.983, 4.156], [8.246, 4.975, 9.441], [0.306, 5.46, 8.466], [3.475, 6.722, 6.399], [0.249, 3.442, 3.045], [9.171, 8.435, 8.771], [9.386, 0.595, 3.998], [2.426, 3.237, 1.674], [1.442, 0.223, 2.975], [3.65, 3.918, 6.633]], "Hf": [[0.047, 10.169, 0.327], [9.184, 2.206, 9.018], [7.318, 3.572, 3.132], [5.931, 7.492, 8.48], [5.763, 2.491, 8.902], [5.231, 6.272, 2.648], [7.449, 8.446, 5.716], [3.326, 8.363, 0.898], [1.464, 1.942, 6.103], [8.222, 2.844, 6.184], [10.1, 8.138, 4.132], [4.875, 1.026, 5.82]], "N": [[6.768, 6.069, 9.41], [8.904, 9.559, 4.927], [7.33, 1.718, 7.581], [4.774, 8.562, 2.363], [4.145, 6.284, 0.679], [7.498, 8.762, 7.806], [2.687, 0.362, 6.883]], "O": [[7.67, 4.564, 5.136], [1.98, 9.96, 1.331], [8.908, 8.5, 0.217], [8.555, 2.098, 4.274], [5.845, 2.235, 4.555], [3.293, 2.796, 5.204], [5.5, 4.644, 3.956], [0.947, 6.263, 4.207], [7.099, 9.991, 1.742], [6.999, 7.389, 1.613], [2.334, 3.738, 0.007], [1.54, 9.084, 4.11], [0.768, 1.452, 9.62], [8.162, 4.351, 7.584], [3.675, 0.047, 4.43], [0.012, 5.233, 6.677], [5.471, 8.696, 10.242], [3.898, 8.067, 5.351], [0.718, 3.69, 4.774], [9.103, 4.009, 2.58], [1.821, 6.145, 9.038], [4.667, 4.187, 9.433], [9.063, 0.039, 8.91], [6.024, 9.801, 5.16], [10.013, 2.209, 6.987], [3.945, 2.991, 2.319], [9.02, 7.039, 5.441], [1.832, 7.304, 1.801], [10.019, 4.061, 9.267], [6.357, 4.845, 1.695], [3.932, 7.133, 8.073], [0.728, 1.03, 4.521], [2.247, 3.232, 7.639], [2.438, 5.272, 6.091], [1.231, 2.102, 2.313], [5.158, 0.014, 7.787], [4.718, 5.322, 6.35], [1.865, 7.911, 6.689], [9.34, 6.653, 8.301], [6.73, 2.147, 1.911], [0.581, 8.703, 9.18], [10.08, 10.22, 2.486], [3.068, 9.223, 9.255], [8.917, 1.314, 0.63], [9.402, 7.376, 2.526], [3.419, 6.003, 3.478], [8.985, 5.816, 0.462], [6.89, 6.586, 6.706], [4.88, 2.715, 7.132], [3.664, 1.454, 9.309], [6.537, 0.82, 9.94], [6.17, 7.15, 4.325], [1.48, 4.629, 2.34], [7.46, 3.323, 9.78]], "Si": [[1.965, 6.109, 2.848], [7.345, 1.036, 0.989], [0.992, 5.15, 5.424], [3.604, 0.111, 8.341], [6.149, 8.761, 1.336], [8.619, 7.171, 1.162]]}}, "structure_relaxed_by_dft": {"cubic_cell_side_angstrom": 10.382, "positions_angstrom": {"Al": [[4.508, 3.181, 3.919], [2.546, 9.264, 5.577], [5.664, 5.23, 0.111], [6.166, 5.623, 5.372], [2.049, 7.929, 8.417], [7.244, 0.064, 8.395], [3.159, 5.24, 9.899], [2.156, 2.441, 9.236], [8.598, 5.873, 6.714], [4.844, 8.972, 4.168], [8.242, 4.964, 9.438], [0.299, 5.465, 8.474], [3.466, 6.73, 6.385], [0.246, 3.426, 3.06], [9.177, 8.44, 8.768], [9.406, 0.6, 4.005], [2.438, 3.227, 1.693], [1.444, 0.224, 2.969], [3.656, 3.919, 6.642]], "Hf": [[0.042, 10.169, 0.313], [9.175, 2.206, 9.006], [7.34, 3.611, 3.121], [5.924, 7.487, 8.469], [5.751, 2.486, 8.921], [5.224, 6.277, 2.633], [7.468, 8.458, 5.722], [3.32, 8.37, 0.89], [1.45, 1.951, 6.115], [8.184, 2.846, 6.174], [10.114, 8.136, 4.132], [4.882, 1.026, 5.835]], "N": [[6.762, 6.065, 9.395], [8.932, 9.568, 4.945], [7.336, 1.719, 7.606], [4.77, 8.571, 2.36], [4.142, 6.281, 0.685], [7.504, 8.761, 7.819], [2.71, 0.361, 6.881]], "O": [[7.677, 4.593, 5.128], [1.981, 9.956, 1.328], [8.925, 8.493, 0.216], [8.608, 2.124, 4.261], [5.889, 2.268, 4.607], [3.309, 2.791, 5.209], [5.508, 4.665, 3.949], [0.944, 6.262, 4.213], [7.109, 9.985, 1.746], [6.985, 7.385, 1.594], [2.319, 3.728, 0.024], [1.548, 9.086, 4.097], [0.763, 1.445, 9.607], [8.156, 4.345, 7.582], [3.701, 0.043, 4.434], [0.007, 5.234, 6.68], [5.464, 8.704, 10.24], [3.913, 8.078, 5.356], [0.733, 3.683, 4.782], [9.125, 4.04, 2.574], [1.823, 6.143, 9.042], [4.645, 4.185, 9.45], [9.063, 0.031, 8.919], [6.043, 9.817, 5.189], [9.997, 2.207, 6.976], [3.968, 2.99, 2.33], [9.035, 7.054, 5.454], [1.819, 7.296, 1.79], [10.015, 4.057, 9.256], [6.356, 4.847, 1.681], [3.918, 7.163, 8.055], [0.747, 1.024, 4.532], [2.243, 3.227, 7.646], [2.437, 5.269, 6.105], [1.243, 2.089, 2.327], [5.169, 0.037, 7.81], [4.72, 5.329, 6.345], [1.861, 7.916, 6.666], [9.339, 6.653, 8.301], [6.76, 2.147, 1.939], [0.588, 8.707, 9.161], [10.083, 10.221, 2.489], [3.07, 9.225, 9.26], [8.927, 1.308, 0.629], [9.368, 7.356, 2.546], [3.416, 6.019, 3.485], [8.973, 5.81, 0.45], [6.895, 6.598, 6.7], [4.878, 2.719, 7.149], [3.65, 1.454, 9.322], [6.541, 0.822, 9.96], [6.158, 7.189, 4.321], [1.492, 4.613, 2.362], [7.444, 3.329, 9.785]], "Si": [[1.959, 6.106, 2.849], [7.358, 1.034, 1.003], [0.993, 5.15, 5.43], [3.601, 0.113, 8.349], [6.142, 8.768, 1.334], [8.613, 7.166, 1.159]]}}, "run_times": ["melt and quench on the learned potential PET-MAD-S 1.6 (with VASP's single points, to correct its pressure), 6 runs (96 to 101 atoms): 3,184 to 3,463 s each on 4 vCPUs (Intel Xeon).", "r²SCAN+rVV10 relaxation in VASP, 6 runs (96 to 101 atoms): 200 to 628 s each on 16 vCPUs (AMD EPYC, Intel Xeon).", "r²SCAN response to a field in VASP, 4 runs (98 to 101 atoms): 1,032 to 1,999 s each on 16 vCPUs (AMD EPYC, Intel Xeon).", "r²SCAN+rVV10 force constants in VASP, 4 runs (98 to 101 atoms): 421 to 683 s each on 16 vCPUs (AMD EPYC, Intel Xeon).", "r²SCAN+rVV10 elastic constants in VASP, 6 runs (96 to 101 atoms): 675 to 1,085 s each on 16 vCPUs (AMD EPYC, Intel Xeon).", "HSE06 levels in VASP, 4 runs (98 to 101 atoms): 110 to 187 s each on 16 vCPUs (AMD EPYC, Intel Xeon).", "r²SCAN optical spectrum in VASP, 4 runs (98 to 101 atoms): 332 to 630 s each on 16 vCPUs (AMD EPYC, Intel Xeon)."]}